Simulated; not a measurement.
{"formula": "Y2CuB4O10", "space_group": "P2_1/c", "property": "Raman spectrum", "method": {"name": "harmonic modes at Γ, from force constants by displacements in r²SCAN, and Raman tensors by perturbation theory in PBEsol, with Placzek's formula for a powder's areas at 532 nm and 300 K, off resonance", "program": "The DFT code, with our own scripts for the modes, their symmetries and their areas", "known_error": "In our tests on 11 magnets with a gap, ten of them with a U, half of 62 measured Raman lines were met within 1.2%, and nine in ten within 3.8%."}, "notes": ["Strongest means of largest area. Widths aren't calculated, and a narrow line may stand taller.", "At third order the DFT code takes a magnet only in a GGA without a U, whose gap is usually far too narrow, and the response may then be several times too large. So the lines' areas, the permittivity and any longitudinal frequency are unsettled, and nothing that rests on them counts as a value.", "Only a few kinds of bond are examined in naming a mode's motion, so it may also stretch others.", "Scattering by magnons is left out.", "The remaining notes are on the crystal's structure and ground state.", "r²SCAN can choose the wrong magnetic order, or give one to a crystal that really has none."], "caution": "Some of these results are doubtful; see the notes after them.", "structure": {"cell": {"a": 4.567, "b": 7.258, "c": 9.321, "beta": 90.58}, "sites": [["Y", "4e", 0.0035, 0.1042, 0.6659], ["Cu", "2a", 0, 0, 0], ["B", "4e", 0.4615, 0.7336, 0.082], ["B", "4e", 0.4711, 0.0987, 0.1603], ["O", "4e", 0.2155, 0.5894, 0.3365], ["O", "4e", 0.2315, 0.6125, 0.0432], ["O", "4e", 0.3224, 0.5864, 0.6374], ["O", "4e", 0.3432, 0.1675, 0.2982], ["O", "4e", 0.3563, 0.2203, 0.0447]], "relaxed_in": "r²SCAN", "starting_structure": "a guess, made by putting other elements into another crystal's structure, and relaxing or resizing it with learned potentials"}, "values": {"lines_allowed_by_symmetry": 48, "strongest_line_cm-1": null, "strongest_line_percent_of_area": null, "strongest_line_efficiency_1e-9_per_cm_per_sr": null, "total_efficiency_1e-9_per_cm_per_sr": null, "lines": [{"frequency_cm-1": 129, "symmetry": "Ag", "area_percent_of_strongest": null, "kinetic_energy_and_motion": "Y 90%"}, {"frequency_cm-1": 141, "symmetry": "Bg", "area_percent_of_strongest": null, "kinetic_energy_and_motion": "Y 91%"}, {"frequency_cm-1": 153, "symmetry": "Ag", "area_percent_of_strongest": null, "kinetic_energy_and_motion": "Y 80%, O 18%"}, {"frequency_cm-1": 180, "symmetry": "Ag", "area_percent_of_strongest": null, "kinetic_energy_and_motion": "O 68%, Y 26%"}, {"frequency_cm-1": 190, "symmetry": "Bg", "area_percent_of_strongest": null, "kinetic_energy_and_motion": "O 71%, Y 25%"}, {"frequency_cm-1": 216, "symmetry": "Bg", "area_percent_of_strongest": null, "kinetic_energy_and_motion": "Y 70%, O 27%"}, {"frequency_cm-1": 222, "symmetry": "Ag", "area_percent_of_strongest": null, "kinetic_energy_and_motion": "O 49%, Y 39%"}, {"frequency_cm-1": 235, "symmetry": "Bg", "area_percent_of_strongest": null, "kinetic_energy_and_motion": "Y 50%, O 48%"}, {"frequency_cm-1": 246, "symmetry": "Ag", "area_percent_of_strongest": null, "kinetic_energy_and_motion": "O 49%, Y 42%"}, {"frequency_cm-1": 246, "symmetry": "Bg", "area_percent_of_strongest": null, "kinetic_energy_and_motion": "O 62%, Y 32%"}, {"frequency_cm-1": 304, "symmetry": "Bg", "area_percent_of_strongest": null, "kinetic_energy_and_motion": "O 76%, Y 16%"}, {"frequency_cm-1": 316, "symmetry": "Ag", "area_percent_of_strongest": null, "kinetic_energy_and_motion": "O 85%"}, {"frequency_cm-1": 335, "symmetry": "Ag", "area_percent_of_strongest": null, "kinetic_energy_and_motion": "O 86%"}, {"frequency_cm-1": 352, "symmetry": "Ag", "area_percent_of_strongest": null, "kinetic_energy_and_motion": "O 77%, B 21%"}, {"frequency_cm-1": 360, "symmetry": "Bg", "area_percent_of_strongest": null, "kinetic_energy_and_motion": "O 86%"}, {"frequency_cm-1": 390, "symmetry": "Bg", "area_percent_of_strongest": null, "kinetic_energy_and_motion": "O 81%, B 19%"}, {"frequency_cm-1": 399, "symmetry": "Ag", "area_percent_of_strongest": null, "kinetic_energy_and_motion": "O 88%"}, {"frequency_cm-1": 418, "symmetry": "Bg", "area_percent_of_strongest": null, "kinetic_energy_and_motion": "O 86%"}, {"frequency_cm-1": 418, "symmetry": "Ag", "area_percent_of_strongest": null, "kinetic_energy_and_motion": "O 92%"}, {"frequency_cm-1": 460, "symmetry": "Bg", "area_percent_of_strongest": null, "kinetic_energy_and_motion": "O 86%"}, {"frequency_cm-1": 468, "symmetry": "Ag", "area_percent_of_strongest": null, "kinetic_energy_and_motion": "O 88%"}, {"frequency_cm-1": 469, "symmetry": "Bg", "area_percent_of_strongest": null, "kinetic_energy_and_motion": "O 77%, B 21%"}, {"frequency_cm-1": 499, "symmetry": "Ag", "area_percent_of_strongest": null, "kinetic_energy_and_motion": "O 97%"}, {"frequency_cm-1": 503, "symmetry": "Bg", "area_percent_of_strongest": null, "kinetic_energy_and_motion": "O 94%"}, {"frequency_cm-1": 571, "symmetry": "Ag", "area_percent_of_strongest": null, "kinetic_energy_and_motion": "O 87%"}, {"frequency_cm-1": 576, "symmetry": "Bg", "area_percent_of_strongest": null, "kinetic_energy_and_motion": "O 66%, B 33%"}, {"frequency_cm-1": 606, "symmetry": "Bg", "area_percent_of_strongest": null, "kinetic_energy_and_motion": "O 94%"}, {"frequency_cm-1": 626, "symmetry": "Ag", "area_percent_of_strongest": null, "kinetic_energy_and_motion": "O 91%"}, {"frequency_cm-1": 644, "symmetry": "Ag", "area_percent_of_strongest": null, "kinetic_energy_and_motion": "O 74%, B 25%"}, {"frequency_cm-1": 677, "symmetry": "Bg", "area_percent_of_strongest": null, "kinetic_energy_and_motion": "O 79%, B 20%"}, {"frequency_cm-1": 693, "symmetry": "Ag", "area_percent_of_strongest": null, "kinetic_energy_and_motion": "B 60%, O 40%; stretches B–O"}, {"frequency_cm-1": 710, "symmetry": "Ag", "area_percent_of_strongest": null, "kinetic_energy_and_motion": "O 91%"}, {"frequency_cm-1": 719, "symmetry": "Bg", "area_percent_of_strongest": null, "kinetic_energy_and_motion": "O 63%, B 37%"}, {"frequency_cm-1": 732, "symmetry": "Bg", "area_percent_of_strongest": null, "kinetic_energy_and_motion": "O 71%, B 29%; stretches B–O"}, {"frequency_cm-1": 771, "symmetry": "Bg", "area_percent_of_strongest": null, "kinetic_energy_and_motion": "O 94%"}, {"frequency_cm-1": 781, "symmetry": "Ag", "area_percent_of_strongest": null, "kinetic_energy_and_motion": "O 78%, B 22%"}, {"frequency_cm-1": 803, "symmetry": "Bg", "area_percent_of_strongest": null, "kinetic_energy_and_motion": "O 71%, B 29%"}, {"frequency_cm-1": 803, "symmetry": "Ag", "area_percent_of_strongest": null, "kinetic_energy_and_motion": "B 59%, O 41%; stretches B–O"}, {"frequency_cm-1": 896, "symmetry": "Ag", "area_percent_of_strongest": null, "kinetic_energy_and_motion": "B 70%, O 30%; stretches B–O"}, {"frequency_cm-1": 928, "symmetry": "Bg", "area_percent_of_strongest": null, "kinetic_energy_and_motion": "B 75%, O 25%; stretches B–O"}, {"frequency_cm-1": 941, "symmetry": "Ag", "area_percent_of_strongest": null, "kinetic_energy_and_motion": "O 96%; stretches B–O"}, {"frequency_cm-1": 982, "symmetry": "Ag", "area_percent_of_strongest": null, "kinetic_energy_and_motion": "B 88%; stretches B–O"}, {"frequency_cm-1": 1000, "symmetry": "Bg", "area_percent_of_strongest": null, "kinetic_energy_and_motion": "B 63%, O 36%; stretches B–O"}, {"frequency_cm-1": 1018, "symmetry": "Bg", "area_percent_of_strongest": null, "kinetic_energy_and_motion": "B 61%, O 38%; stretches B–O"}, {"frequency_cm-1": 1035, "symmetry": "Ag", "area_percent_of_strongest": null, "kinetic_energy_and_motion": "B 74%, O 26%; stretches B–O"}, {"frequency_cm-1": 1046, "symmetry": "Bg", "area_percent_of_strongest": null, "kinetic_energy_and_motion": "B 72%, O 27%; stretches B–O"}, {"frequency_cm-1": 1095, "symmetry": "Ag", "area_percent_of_strongest": null, "kinetic_energy_and_motion": "B 72%, O 28%; stretches B–O"}, {"frequency_cm-1": 1104, "symmetry": "Bg", "area_percent_of_strongest": null, "kinetic_energy_and_motion": "B 66%, O 34%; stretches B–O"}], "optical_modes_by_where_symmetry_allows_them": {"Raman": "24Ag + 24Bg", "infrared": "26Au + 25Bu"}, "mean_electronic_permittivity_in_PBEsol": null}, "ground_state": {"method": "r²SCAN", "program": "dft", "energy_above_hull_meV_per_atom": 3, "magnetic_order": "ferromagnetic", "kind_of_order_is_decided_in_this_method": false}, "notes_on_the_results": {"notes": ["By the unsettled areas, the line of largest area, at 335 cm⁻¹ and of symmetry Ag, has an efficiency of 483 × 10⁻⁹ per cm and steradian, and 12% of the area of all the lines. Together, they have 4185 × 10⁻⁹ per cm and steradian.", "The line at 1035 cm⁻¹ is 79% as strong as the strongest, so the calculation's error could make them change places.", "In the vibration at 335 cm⁻¹, with the largest move of an atom taken as 0.1 Å, the first-order changes of length include −0.01 to +0.02 Å for B–O (1.41 to 1.54 Å long, and changing most at 1.52), −0.05 to +0.02 Å for Cu–O (1.93 to 2.32 Å long, and changing most at 2.04) and −0.06 to +0.11 Å for Y–O (2.21 to 2.58 Å long, and changing most at 2.44).", "For the three strongest lines by the unsettled areas, the sites with at least 15% of the kinetic energy are: O1 (45%) and O3 (24%) in the Ag line at 335 cm⁻¹; B2 (56%) and B1 (18%) in the Ag line at 1035 cm⁻¹; O1 (53%) in the Ag line at 499 cm⁻¹. An element's sites are numbered in the structure's order.", "With a least direct gap of only 0.73 eV in PBEsol, the Raman strengths are rough, and in our test a gap of 1.2 eV gave ZnO the wrong strongest line. They grow fast as a gap narrows, so any error in the gap shows in them, and a laser of 2.33 eV that is near the real gap, or above it, gives other strengths, by resonance.", "A separate calculation of its harmonic spectrum, by frozen waves, found no imaginary mode at its own wavevectors.", "The remaining notes are on the crystal's structure and ground state.", "The magnetic order is undecided, since the lowest states are too close to rank with confidence.", "Without a U, the gap in r²SCAN of a compound with moments on an open d shell can be several times too narrow."]}, "run_times": {"this_property": ["r²SCAN finite-difference Γ-point phonons with their ground state (34 atoms, 72 k-points, spin-polarised): 14 min on 16 vCPUs (AMD EPYC).", "PBEsol single point (34 atoms, 36 k-points, spin-polarised): 28 s on 4 vCPUs (Intel Xeon).", "PBEsol single point (34 atoms, 120 k-points, spin-polarised): 39 s on 16 vCPUs (Intel Xeon).", "PBEsol DFPT Raman tensors and χ⁽²⁾ with their ground state (34 atoms, 60 k-points, 96-point k-mesh for the field's response in a reduced basis, spin-polarised): 40 min on 16 vCPUs (Intel Xeon).", "PBEsol single point with band energies, 2 runs (34 atoms, 120 k-points, spin-polarised): 32 s (bands at 48 k-points) and 73 s (bands at 145 k-points) on 16 vCPUs (Intel Xeon).", "Together these used 15 vCPU-hours."]}}